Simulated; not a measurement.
{"material": "amorphous SiO₂/largely crystalline HfO₂ with an oxide layer of 75% Sc and 25% Ge", "family": "dipole layers between amorphous silica and largely crystalline hafnia", "design": {"dopant": "Ge", "codopant": "Sc", "share": 75}, "added_cations_1e14_per_cm2": {"Ge": 1.81, "Sc": 5.44}, "method": "Learned potentials made this structure. NEP89 quenched the two films, and PET-MAD relaxed them, and then, with every mass set to 25 u, melted the middle of the stack at 5000 K, held it at 3200 K for 4.5 ps, cooled it to 1400 K in 9 ps and then to 100 K, and relaxed it. r²SCAN in our DFT code at 500 eV (PAW, Γ point, dipole correction) then relaxed it for up to 12 steps, towards 0.12 eV/Å. Atoms tagged 0 stayed where the potentials put them, and those tagged 2 moved as one body. The undoped stacks' and crystalline oxides' values were calculated beforehand in our DFT code, with the same PAW files. A threshold shift is the vacuum step of a blank, which is the same stack with a layer of HfO₂, less this stack's.", "check_against_measurements": {"summary": "This method missed its check against measured shifts twice. At first, against the stack with no layer, only three of La, Al, Y, Mg and Sc had the right sign, where four were asked. The blank was brought in after that, and Ti, Ta, Sr and three lanthanides were tried, the last with Y standing in for them in the melt. Differences between layers were then 0.32 V off (root mean square), where 0.25 was allowed and predicting no change gives 0.44. Against the blank, ten of the 11 shifts were too negative, and two of the three measured as positive weren't reproduced. The most negative shift was about twice the largest reported for it, and for the four new elements with negative measured shifts, differences were no better than predicting none. So the check supports a large change's direction, and not its size. Most measured doses are unknown, and two values are inferred from abstracts. The other elements, and the gap, thickness and energy, are unchecked.", "properties": {"threshold shift": {"bar": "missed, with differences between layers 0.32 V off, where 0.25 was allowed and predicting no change gives 0.44, and two of three measured positive shifts not reproduced", "least_change_taken_as_resolved": "0.75 V"}}}, "limits": "There is no silicon channel, gate metal or fixed charge, and the layer was put at the interface by hand. The potentials have no explicit long-range electrostatics. PET-MAD's energies favour large dipoles more than r²SCAN's do, so it probably exaggerates differences between layers. The slab's free faces can set its gap. The melt's height is fixed by an assumed volume for each oxide, which the added thickness mostly repeats.", "zero_of_the_shifts": "The blank only adds HfO₂ to HfO₂, which should shift nothing, yet its vacuum step lies 0.26 ± 0.05 V from that of the stack with no layer, for an unknown cause. So the zero of these shifts is unsure by about that much, and those from the blank were mostly more negative than the measured ones. This layer's mean shift is negative from the blank and positive from the stack with no layer, so the calculation doesn't show which way it moves a threshold.", "cells": 128, "threshold_shift_V": {"mean": -0.05, "standard_error": 0.074}, "added_thickness_angstrom": {"mean": 2.225, "standard_error": 0.021}, "slab_gap_r2SCAN_plus_HSE06_opening_eV": {"mean": 4.961, "standard_error": 0.054}, "energy_per_cation_from_crystalline_oxide_eV": {"mean": 0.247, "standard_error": 0.028}, "single_cells_shifts_V": [1.14, -0.94, -1.63, -0.59, -0.2, 0.33, 0.76, -0.59, 0.84, -1.39, -0.64, 0.52, -0.13, 1.1, -0.34, 0.89, -1.37, 0.03, -0.19, -0.25, -0.88, 1.1, 0.11, 0.37, 0.53, 0.7, -0.72, -2.12, 1.87, 0.51, 0.51, -1.29, -0.38, -0.31, 0.12, -1.53, -0.63, -0.66, 0.99, 0.17, 1.39, 0.27, 1.58, -0.83, 0.86, -0.25, -0.16, 1.07, -0.59, 1.29, 0.45, -0.18, 0.45, -0.09, 0.31, -0.14, 0.18, 0.81, -0.61, -0.83, 0.36, 0.81, -0.34, -0.35, -0.08, -0.51, -1.34, 0.95, -0.3, -0.14, -1.11, 0.51, 0.81, 0.56, -0.51, -1.91, -0.59, -0.4, -1.5, -0.08, -1.0, -0.14, -0.7, -0.25, 1.27, -0.18, -0.25, 0.84, -0.01, -0.64, 0.08, -1.28, 1.39, 0.68, 1.14, 0.48, -0.23, 0.85, 0.16, -0.79, -0.43, -1.73, 0.44, -0.93, 1.08, 0.01, 0.97, 0.64, 0.3, -0.96, -0.33, 0.19, -0.5, 0.15, 1.75, 1.59, 0.92, -0.61, -0.81, 0.58, -0.32, -0.66, -1.14, -0.82, -0.49, -0.34, -0.77, -1.12], "report": "Means over 128 cells, each ± its standard error. Learned potentials melted, quenched and relaxed them, and r²SCAN relaxed their middles further.\nThreshold shift from the blank: −0.05 ± 0.07 V. Single cells scatter by 0.83 V, with quartiles of −0.62, −0.14 and +0.54 V.\nThat is a dipole of −0.02 ± 0.03 D for each added cation, counted positive where the hafnia's side is positive.\nFrom the stack with no layer, the shift would be +0.22 ± 0.08 V. The check against measurements didn't settle which zero is better. The two zeros give opposite signs here.\nFormal ionic charges on the same atoms, with no electronic screening, would give −0.17 ± 0.28 V from the blank.\nIn 4 of the cells, HSE06 at fixed atoms moves the shift by −0.05 ± 0.03 V. That isn't included.\nNo measured shift was compared for Ge.\nMeasured with Sc alone, in other stacks: −0.05 V for a whole film of its oxide, with fixed charge taken out (Adachi et al., ECS Transactions 11(4), 157, 2007).\nGe: effective coordination number 4.1, with Ge–O bonds of 1.77 Å. Of its oxygens, 30% also bind Si and 51% Hf. Its depths have a standard deviation of 1.9 Å.\nSc: effective coordination number 4.7, with Sc–O bonds of 2.07 Å. Of its oxygens, 38% also bind Si and 61% Hf. Its depths have a standard deviation of 1.9 Å.\nAgainst the stack with no layer, Si–O–Si bridges change by −2.3 ± 0.2 a cell, and oxygens on just one Si by +4.8 ± 0.3. Against the blank, whose HfO₂ itself opens about two bridges, they change by −0.3 ± 0.2 and +0.7 ± 0.4.\nThickness added to the stack with no layer: +2.23 ± 0.02 Å. The melt was held 2.27 Å taller, by an assumed 31.3 Å³ for each added cation with its oxygen, so this thickness mostly repeats an input.\nGap of the whole slab: 4.96 ± 0.05 eV, against 5.09 in the blank. It is r²SCAN's mean of 3.88 eV, plus the 1.08 eV that HSE06 adds in 4 of the cells.\nIn r²SCAN the highest filled state lies 95% on O, with 29% in the two unmelted outer layers. In r²SCAN the lowest empty state lies 41% on O, 34% on Hf, 17% on Sc, 6% on Ge, with 38% in the two unmelted outer layers. A state's shares are as our DFT code divides it among the atoms, and another division would give other shares.\nEnergy to take in a cation from GeO₂ (space group 136, relaxed in r²SCAN in VASP) and Sc₂O₃ (space group 206, relaxed in r²SCAN in VASP): +0.25 ± 0.03 eV. It includes what the fast quench leaves in the glass.\nr²SCAN's root mean square force on the melted atoms was 0.17 eV/Å before it relaxed them. The largest force left in a cell has a median of 0.10 eV/Å, and is at most 1.44.", "run_times": ["melt and quench of 2 cells with the learned potential PET-MAD, 64 runs (165 atoms): 1,991 to 5,880 s each on 4 vCPUs (AMD EPYC, Intel Xeon).", "r²SCAN relaxation in our DFT code, 128 runs (165 atoms): 129 to 1,307 s each on 16 vCPUs (AMD EPYC, Intel Xeon).", "HSE06 single point in our DFT code, 4 runs (165 atoms): 437 to 1,139 s each on 16 vCPUs (AMD EPYC, Intel Xeon)."]}